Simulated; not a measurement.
{"formula": "YbPtSn", "space_group": "P-62m", "property": "electric field gradients and quadrupole couplings", "method": {"name": "r²SCAN", "program": "dft", "known_error": "These runs use's own PAW data, which differ from the ground state's."}, "notes": ["The gradients are for atoms at rest. Vzz is the tensor's principal value of largest size. A site's number counts its element's sites in the structure's order.", "Spin–orbit coupling is left out, which can move the gradients at and beside Yb, Pt and Sn. In our tests it moved some heavy elements' by next to nothing, and Bi's in Bi₂Se₃ by over half.", "The remaining notes are on the crystal's structure and ground state.", "A real form can lie above another if it is made at high pressure or temperature. DFT can also misrank two forms, as r²SCAN puts rutile above anatase, and hcp Co above bcc.", "r²SCAN binds trivalent Yb too weakly, by about 0.6 eV for each Yb atom beyond its usual error, and divalent YbCl₂ by 0.4, in our tests against measurement. It also puts Yb's filled 4f levels too high, which narrows the gap of a compound of divalent Yb or closes it."], "caution": "Some of these results are doubtful; see the notes after them.", "structure": {"cell": {"a": 7.455, "c": 4.025}, "sites": [["Yb", "3f", 0.4071, 0, 0], ["Pt", "1a", 0, 0, 0], ["Pt", "2d", "1/3", "2/3", 0.5], ["Sn", "3g", 0.7403, 0, 0.5]], "relaxed_in": "r²SCAN", "starting_structure": "a calculated one from the Materials Project"}, "values": {"sites": {"Yb": {"Vzz_1e21_V_per_m2": null}, "Pt1": {"Vzz_1e21_V_per_m2": 3.2, "asymmetry": 0.0, "Vzz_axis": "along c"}, "Pt2": {"Vzz_1e21_V_per_m2": 38.6, "asymmetry": 0.0, "Vzz_axis": "along c"}, "Sn": {"Vzz_1e21_V_per_m2": 6.01, "asymmetry": 0.79}}}, "ground_state": {"method": "r²SCAN", "program": "dft", "energy_above_hull_meV_per_atom": 15, "magnetic_order": "none"}, "notes_on_the_results": {"notes": ["In 10²¹ V/m², Vzz comes out as +4.18 (asymmetry 0.69) at Yb. That isn't given as a value, since the f shell may be partly filled, and this calculation can't be relied on for which of its orbitals are filled.", "By Löwdin's projections in the DFT code, Pt1's d orbitals hold 9.00 electrons, and dxy + dx²−y² − (dxz + dyz)/2 − dz² is +0.11, with z along the axis of Vzz; Pt2's d orbitals hold 9.07 electrons, and dxy + dx²−y² − (dxz + dyz)/2 − dz² is −0.02, with z along the axis of Vzz. These counts move charge from anions to cations, so they compare only between sites with like neighbours, and to about 0.03 electron. A positive imbalance makes Vzz more positive, but uneven p orbitals, which aren't counted, often outweigh it.", "The gradient at Pt1 and Pt2 is what is left of large parts that cancel.", "At Sn, a coarser mesh of k-points may change the gradient by up to a quarter, or by 0.04 × 10²¹ V/m² where it is small.", "We haven't compared a gradient at Pt1 and Pt2 with measurement, so the known error doesn't cover it.", "The remaining notes are on the crystal's structure and ground state.", "The crystal lies 15 meV per atom above another structure of this formula, one built by analogy with a form of YPtSn, in space group Pnma.", "Spin–orbit coupling takes the ground state's density of states at the Fermi level from 1.10 to 1.98 per eV per atom. So large a change may come from a sharp peak, and is then unreliable."]}, "run_times": {"this_property": ["r²SCAN single point with electric field gradients (9 atoms, 2,420 k-points): 84 s on 4 vCPUs (Intel Xeon).", "r²SCAN single point with electric field gradients on a coarser k-mesh as a check (9 atoms, 1,296 k-points): 3.4 min on 4 vCPUs (Intel Xeon).", "r²SCAN single point (9 atoms, 588 k-points): 60 s on 4 vCPUs (AMD EPYC).", "Together these used 23 vCPU-minutes."]}}